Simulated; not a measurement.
{"series": "on bare Ta(110): first L is adsorbed alone; and in this step it breaks at its C–H bond", "what_changes": "the ligand L", "about": "These values are gathered from the members' own records, and the series may have further members that aren't given here. A pair of members is compared in the methods that have both. The methods disagree on it if two put it in opposite orders, each by more than any stated margin, and it's otherwise too close to tell if one is within that margin. Signs are counted likewise. A percentage is null where the mean size is within the margin. Agreement between methods doesn't show that they're right.", "quantities": [{"quantity": "the barrier from the lowest earlier minimum on the surface to the saddle, in eV", "methods_and_checks": ["Plane-wave PAW DFT on slabs in the DFT code, with no zero-point terms. A learned potential proposed the structures, r²SCAN+rVV10 converged them, and any other method is a single point on those. This sort of step passed our check against measurements. Against 3 measured barriers to breaking a C–H bond of an alkyl or of formate, on Cu and Al, with zero-point terms added, r²SCAN+rVV10 was off by 0.17 eV on average (16% of their mean size), and too low in each. On the same structures the error was 0.20 eV (19%) in rev-vdW-DF2, 0.23 eV (22%) in RPBE. Of 2 differences over 0.3 eV between those cases, r²SCAN+rVV10 had the right sign in 2, and was off by 0.21 eV (30%) on average. One reference rests on a desorption peak with an assumed prefactor, and no other bond or metal was checked. RPBE has no dispersion term, so can put a state that dispersion binds, as it does a large adsorbed molecule, far too high. The methods' agreement is therefore also counted without it."], "members": [{"member": "Cp", "r²SCAN+rVV10": 0.76, "rev-vdW-DF2": 0.81, "RPBE": 0.87}, {"member": "Et", "r²SCAN+rVV10": 0.31, "rev-vdW-DF2": 0.3, "RPBE": 0.32}, {"member": "Me", "r²SCAN+rVV10": 0.3, "rev-vdW-DF2": 0.4, "RPBE": 0.44}, {"member": "NMe₂", "note": "Its own record lists a doubt. It counts from a metastable form of the surface, which other members may not. Its saddle is very loose, or another motion's. The program warned of one of its states in rev-vdW-DF2.", "r²SCAN+rVV10": 0.02, "rev-vdW-DF2": 0.08, "RPBE": 0.13}, {"member": "OMe", "r²SCAN+rVV10": 0.8, "rev-vdW-DF2": 0.87, "RPBE": 0.95}], "agreement": {"margin": 0.03, "all methods but RPBE": {"on_each_member's_sign": {"agree": 4, "disagree": 0, "too_close_to_tell": 1}, "on_each_pair's_order": {"agree": 9, "disagree": 0, "too_close_to_tell": 1}}, "all methods": {"on_each_member's_sign": {"agree": 4, "disagree": 0, "too_close_to_tell": 1}, "on_each_pair's_order": {"agree": 9, "disagree": 0, "too_close_to_tell": 1}}, "rev-vdW-DF2 against r²SCAN+rVV10": {"on_each_member's_sign": {"agree": 4, "disagree": 0, "too_close_to_tell": 1}, "on_each_pair's_order": {"agree": 9, "disagree": 0, "too_close_to_tell": 1}, "mean_difference": 0.054, "mean_absolute_difference_as_percent_of_the_mean_size": 13.2, "mean_absolute_difference_in_changes_between_members_as_percent_of_their_mean_size": 11.9}, "RPBE against r²SCAN+rVV10": {"on_each_member's_sign": {"agree": 4, "disagree": 0, "too_close_to_tell": 1}, "on_each_pair's_order": {"agree": 9, "disagree": 0, "too_close_to_tell": 1}, "mean_difference": 0.104, "mean_absolute_difference_as_percent_of_the_mean_size": 23.7, "mean_absolute_difference_in_changes_between_members_as_percent_of_their_mean_size": 15.3}}}, {"quantity": "the largest rise on the whole way from the reactants to the products, any desorption included, in eV", "methods_and_checks": ["Plane-wave PAW DFT on slabs in the DFT code, with no zero-point terms. A learned potential proposed the structures, r²SCAN+rVV10 converged them, and any other method is a single point on those. This sort of step passed our check against measurements. Against 3 measured barriers to breaking a C–H bond of an alkyl or of formate, on Cu and Al, with zero-point terms added, r²SCAN+rVV10 was off by 0.17 eV on average (16% of their mean size), and too low in each. On the same structures the error was 0.20 eV (19%) in rev-vdW-DF2, 0.23 eV (22%) in RPBE. Of 2 differences over 0.3 eV between those cases, r²SCAN+rVV10 had the right sign in 2, and was off by 0.21 eV (30%) on average. One reference rests on a desorption peak with an assumed prefactor, and no other bond or metal was checked. RPBE has no dispersion term, so can put a state that dispersion binds, as it does a large adsorbed molecule, far too high. The methods' agreement is therefore also counted without it."], "members": [{"member": "Cp", "r²SCAN+rVV10": 0.76, "rev-vdW-DF2": 0.81, "RPBE": 0.87}, {"member": "Et", "r²SCAN+rVV10": 0.31, "rev-vdW-DF2": 0.3, "RPBE": 0.32}, {"member": "Me", "r²SCAN+rVV10": 0.3, "rev-vdW-DF2": 0.4, "RPBE": 0.44}, {"member": "NMe₂", "note": "Its own record lists a doubt. It counts from a metastable form of the surface, which other members may not. Its saddle is very loose, or another motion's. The program warned of one of its states in rev-vdW-DF2.", "r²SCAN+rVV10": 0.02, "rev-vdW-DF2": 0.08, "RPBE": 0.13}, {"member": "OMe", "r²SCAN+rVV10": 0.8, "rev-vdW-DF2": 0.87, "RPBE": 0.95}], "agreement": {"margin": 0.03, "all methods but RPBE": {"on_each_member's_sign": {"agree": 4, "disagree": 0, "too_close_to_tell": 1}, "on_each_pair's_order": {"agree": 9, "disagree": 0, "too_close_to_tell": 1}}, "all methods": {"on_each_member's_sign": {"agree": 4, "disagree": 0, "too_close_to_tell": 1}, "on_each_pair's_order": {"agree": 9, "disagree": 0, "too_close_to_tell": 1}}, "rev-vdW-DF2 against r²SCAN+rVV10": {"on_each_member's_sign": {"agree": 4, "disagree": 0, "too_close_to_tell": 1}, "on_each_pair's_order": {"agree": 9, "disagree": 0, "too_close_to_tell": 1}, "mean_difference": 0.054, "mean_absolute_difference_as_percent_of_the_mean_size": 13.2, "mean_absolute_difference_in_changes_between_members_as_percent_of_their_mean_size": 11.9}, "RPBE against r²SCAN+rVV10": {"on_each_member's_sign": {"agree": 4, "disagree": 0, "too_close_to_tell": 1}, "on_each_pair's_order": {"agree": 9, "disagree": 0, "too_close_to_tell": 1}, "mean_difference": 0.104, "mean_absolute_difference_as_percent_of_the_mean_size": 23.7, "mean_absolute_difference_in_changes_between_members_as_percent_of_their_mean_size": 15.3}}}, {"quantity": "the reaction energy, in eV", "methods_and_checks": ["Plane-wave PAW DFT on slabs in the DFT code, with no zero-point terms. A learned potential proposed the structures, r²SCAN+rVV10 converged them, and any other method is a single point on those. This sort of step passed our check against measurements. Against 3 measured barriers to breaking a C–H bond of an alkyl or of formate, on Cu and Al, with zero-point terms added, r²SCAN+rVV10 was off by 0.17 eV on average (16% of their mean size), and too low in each. On the same structures the error was 0.20 eV (19%) in rev-vdW-DF2, 0.23 eV (22%) in RPBE. Of 2 differences over 0.3 eV between those cases, r²SCAN+rVV10 had the right sign in 2, and was off by 0.21 eV (30%) on average. One reference rests on a desorption peak with an assumed prefactor, and no other bond or metal was checked. RPBE has no dispersion term, so can put a state that dispersion binds, as it does a large adsorbed molecule, far too high. The methods' agreement is therefore also counted without it."], "members": [{"member": "Cp", "r²SCAN+rVV10": -0.91, "rev-vdW-DF2": -0.71, "RPBE": -0.65}, {"member": "Et", "r²SCAN+rVV10": -1.2, "rev-vdW-DF2": -1.0, "RPBE": -0.84}, {"member": "Me", "r²SCAN+rVV10": -1.03, "rev-vdW-DF2": -0.83, "RPBE": -0.79}, {"member": "NMe₂", "note": "Its own record lists a doubt. It counts from a metastable form of the surface, which other members may not.", "r²SCAN+rVV10": -1.69, "rev-vdW-DF2": -1.42, "RPBE": -1.29}, {"member": "OMe", "r²SCAN+rVV10": -0.76, "rev-vdW-DF2": -0.56, "RPBE": -0.46}], "agreement": {"margin": 0.03, "all methods but RPBE": {"on_each_member's_sign": {"agree": 5, "disagree": 0}, "on_each_pair's_order": {"agree": 10, "disagree": 0}}, "all methods": {"on_each_member's_sign": {"agree": 5, "disagree": 0}, "on_each_pair's_order": {"agree": 10, "disagree": 0}}, "rev-vdW-DF2 against r²SCAN+rVV10": {"on_each_member's_sign": {"agree": 5, "disagree": 0}, "on_each_pair's_order": {"agree": 10, "disagree": 0}, "mean_difference": 0.214, "mean_absolute_difference_as_percent_of_the_mean_size": 19.1, "mean_absolute_difference_in_changes_between_members_as_percent_of_their_mean_size": 6.5}, "RPBE against r²SCAN+rVV10": {"on_each_member's_sign": {"agree": 5, "disagree": 0}, "on_each_pair's_order": {"agree": 10, "disagree": 0}, "mean_difference": 0.312, "mean_absolute_difference_as_percent_of_the_mean_size": 27.9, "mean_absolute_difference_in_changes_between_members_as_percent_of_their_mean_size": 19.5}}}]}